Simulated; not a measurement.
{"formula": "Hf3GeCN", "space_group": "P-3m1", "property": "optical response and colour of a metal", "method": {"name": "r²SCAN", "program": "dft", "known_error": "In our tests on 21 metals, its reflectance near 633 nm missed the measured one by 4 percentage points in the median, but by 19 to 28 in copper, TiN and AuAl₂, and in an earlier test by 38 in VN."}, "notes": ["The spectrum is that of independent particles, without local fields or spin–orbit coupling. The free electrons' damping isn't calculated, but taken as 0.1 eV. The transitions between bands are smeared by 0.1 eV, and their lifetimes, which would smooth peaks and dips, are left out.", "A reflectance is a flat surface's at normal incidence, and the colour is that of its mirror reflection in daylight. They and ε are means over polarisations. The film is free-standing and has that mean ε, and the sunlight is AM1.5G. The sphere is far smaller than the wavelength, and a value for a range is a mean over photon energy.", "The lowest plasmon is taken as the first energy at which ε₁ rises through zero with an ε₂ under 2, or under 5 if that zero is sharp. The strongest peak of energy loss can lie far higher. Over 8 eV ε₁ often grazes zero, so the plasmon can be many eV wide, and another zero could have counted. Its energy hasn't been tested against measurement."], "structure": {"cell": {"a": 3.249, "c": 18.789}, "sites": [["Hf", "1a", 0, 0, 0], ["Hf", "1b", 0, 0, 0.5], ["Hf", "2d", "1/3", "2/3", 0.1369], ["Hf", "2d", "1/3", "2/3", 0.3624], ["Ge", "2c", 0, 0, 0.2487], ["C", "2d", "1/3", "2/3", 0.5735], ["N", "2d", "1/3", "2/3", 0.9321]], "relaxed_in": "r²SCAN", "starting_structure": "a calculated one from the Open Quantum Materials Database"}, "values": {"unscreened_plasma_energy_of_free_electrons_eV": 4.16, "least_unscreened_plasma_energy_over_polarisations_eV": 3.89, "polarisation_of_plasmon_and_onset": "none, as they are those of the mean ε", "lowest_plasmon_eV": 19.81, "interband_onset_eV": null, "reflectance_percent": {"450 nm": 53, "550 nm": 59, "633 nm": 58, "650 nm": 58}, "permittivity_at_633_nm": {"ε1": -3.7, "ε2": 21}, "interband_ε2": {"0.5 eV": 61, "0.75 eV": 52, "1 eV": 40, "1.25 eV": 34, "1.5 eV": 31, "2 eV": 21, "3 eV": 11, "5 eV": 6.8}, "plasmonic_quality_−ε1/ε2_at_633_nm": 0.17, "colour_CIELAB": {"L*": 81, "a*": -3, "b*": 5, "C*": 6}, "sunlight_absorbed_by_an_opaque_piece_percent": 39, "daylight_through_a_10_nm_film_percent": 22, "width_of_hyperbolic_range_eV": 0.0, "absorption_of_a_small_sphere_in_water_um2_per_um3": {"400 to 700 nm": 17, "700 to 1350 nm": 4.7}, "mean_interband_ε2_from_800_to_2500_nm": 43}, "ground_state": {"method": "r²SCAN", "program": "dft", "energy_above_hull_meV_per_atom": 88, "magnetic_order": "none"}, "notes_on_the_results": {"notes": ["The free electrons' plasma energy is 4.16 eV (4.3 across c and 3.9 along c). The mean ε₁ first rises through zero at 3.97 eV, but with an ε₂ of 7.4 that is too damped to count as a plasmon. The lowest zero that is sharp, or has little loss, is the plasmon at 19.81 eV.", "The mean ε₂ of the transitions between bands is already over 1 at 0.3 eV, the lowest energy that is looked at, so no onset is given. A clear window, in which it stays under 1 just above the plasmon, is looked for only where the plasmon lies under 5 eV.", "At 633 nm, by axis, ε is −5.9 + 23i across c and 0.92 + 19i along c. Depending on the polarisation, it reflects 61% across c and 52% along c, a contrast of 9 points.", "The absorption of a small sphere of it in water has no strong, clear peak between 0.5 and 5 eV, but rises to 57 μm² per μm³ by 5 eV. The sphere's plasmon needs ε₁ near −3.5 and a small ε₂.", "From 6.86 eV to 7.66 eV, ε₁ is negative for one polarisation and positive for another, and that is the widest of several such stretches. But to count as hyperbolic it has to be larger in size than ε₂ in both, and no such range is 0.05 eV wide. Within that stretch it comes nearest at 7.16 eV, where ε is 0.65 + 5.9i across c and −1.2 + 7.5i along c."]}, "run_times": {"this_property": ["r²SCAN single point with independent-particle optics (12 atoms, 441 k-points, 186 bands, k·p interpolation between the k-points): 2.7 min on 4 vCPUs (AMD EPYC)."]}}